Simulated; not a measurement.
{"formula": "Ba2MgS3", "space_group": "Pnma", "property": "orbital make-up of the electronic states", "method": {"name": "r²SCAN+rVV10, with Löwdin's projections of the states", "program": "our DFT code", "known_error": "In our tests on 61 crystals, our DFT code and VASP agreed within 0.05 eV on a centre and 1 point on a share nine times in ten, but another choice of orbitals often changes a share by 10 to 60% of itself, and typically moves a centre by 0.1 eV, or by 0.3 for an early metal's d and 0.7 for a metal's p."}, "notes": ["Our DFT code projects the states on free atoms' orbitals, made orthogonal by Löwdin's method, and our own script averages over energy, so counts and shares are approximate.", "A shell's centre is the mean energy of the middle 80% of its filled states, over all its element's atoms, and its marks are the means around their 10% and 90% points. Its count includes its share of the bonds, so a formally empty shell has one too.", "Energies are from the valence-band top, and states are counted down to −17 eV. A shell may have gaps between its marks, so its centre is a mean and needn't be a level. Weight in a distant band can pull a mark far out, and the centre too.", "The shares of the highest filled and the lowest empty state are means over any states that are degenerate with them. Those within 0.3 eV can differ, since a flatter band nearby can outweigh that state.", "The rest of the states lies in shells that aren't named, such as most elements' outer s, or in no orbital, as between the atoms. Most metals' empty p shells aren't projected on, so their neighbours' counts and shares take in part of that weight.", "The empty d shell of Ba is projected on for the shares, and not for the counts.", "The d shell of Ba is wide enough to take in part of the neighbours' states, so its weight in the filled states can be too high.", "These states are calculated without spin–orbit coupling, which would split Ba 5p.", "The remaining notes are on the crystal's structure and ground state.", "The gap in r²SCAN+rVV10 is typically 20 to 30% too narrow, by our tests."], "structure": {"cell": {"a": 8.872, "b": 4.317, "c": 17.153}, "sites": [["Ba", "4c", 0.0823, 0.25, 0.2136], ["Ba", "4c", 0.2335, 0.25, 0.9547], ["Mg", "4c", 0.1233, 0.25, 0.6306], ["S", "4c", 0.0043, 0.25, 0.4011], ["S", "4c", 0.1785, 0.25, 0.7705], ["S", "4c", 0.3722, 0.25, 0.5722]], "relaxed_in": "r²SCAN+rVV10", "starting_structure": "a calculated one from the Open Quantum Materials Database"}, "values": {"filled_shells": {"Ba 5p": {"electrons_per_atom": 6.0, "centre_eV": -11.69, "lower_mark_eV": -12.5, "upper_mark_eV": -10.4}, "S 3p": {"electrons_per_atom": 5.5, "centre_eV": -1.22, "lower_mark_eV": -2.5, "upper_mark_eV": -0.4}}, "shares_within_0.3_eV_of_the_valence_band_top_percent": {"S 3p": 92, "Ba 5d": 4, "the rest": 3}, "shares_within_0.3_eV_of_the_conduction_band_bottom_percent": {"Ba 5d": 86, "S 3p": 3, "the rest": 10}, "shares_of_the_highest_filled_state_percent": {"S 3p": 95, "Ba 5d": 2, "the rest": 3}, "shares_of_the_lowest_empty_state_percent": {"Ba 5d": 89, "S 3p": 1, "the rest": 9}}, "ground_state": {"method": "r²SCAN+rVV10", "program": "our DFT code", "energy_above_hull_meV_per_atom": 0, "magnetic_order": "none"}, "notes_on_the_results": {"notes": ["The highest energy at which Ba 5p holds most of the states is −11.21 eV, with no empty range between that and the next filled states.", "The remaining notes are on the crystal's structure and ground state.", "An estimate puts this formula's other structure higher. It rests on a stored DFT result in our DFT code's r²SCAN, shifted by a fit to the scale of our DFT code's r²SCAN+rVV10. Only the shift depends on a structure that a learned potential relaxed."]}, "run_times": {"this_property": ["Our DFT code, r²SCAN+rVV10 single point with density of states, 2 runs (24 atoms, 54 k-points, 364-point k-mesh for the density of states): 56 to 57 s each on 16 vCPUs (AMD EPYC).", "Of these, the runs added for the analysis of the shells (methods run: r²SCAN+rVV10) used 15 vCPU-minutes.", "Of these, the runs added for the analysis of the band edges (methods run: r²SCAN+rVV10) used 15 vCPU-minutes.", "A calculation may also rest on runs that weren't added for it."]}}